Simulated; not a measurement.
{"formula": "Y3TaO7", "space_group": "C222_1", "property": "vacancy", "of": {"defect": "O vacancy", "site": ["O", "4b", 0, 0.4331, 0.25], "charge": 0}, "method": {"name": "r²SCAN supercell, relaxed in a fixed cell", "program": "dft", "known_error": "In 25 pure metals the vacancy's energy was 0.3 eV from the measured one on average and up to 1.1 eV off, and O's in twelve oxides 0.8 eV and up to 1.9; no alloy or metallic compound was checked, and of magnetic compounds only two oxides, whose O vacancies were 0.3 and 0.9 eV too high."}, "notes": ["It is in a supercell of 88 atoms that repeats every 10.6 Å.", "In the compound the chemical potential of O is at most its element's, and wherever it is lower, the vacancy costs less by as much.", "Only the neutral defect was calculated, though in a crystal with a gap a charged one may cost less.", "An element's sites are numbered in the order in which the structure lists them.", "The values leave out spin–orbit coupling.", "The remaining notes are on the crystal's structure and ground state.", "In a wide-gap oxide of Ti, V, Nb, Ta, Mo or W, the gap in r²SCAN is typically 0 to 15% below the measured edge of absorption, by our tests."], "structure": {"cell": {"a": 7.506, "b": 10.491, "c": 7.431}, "sites": [["Y", "4a", -0.0327, 0, 0], ["Y", "8c", 0.2328, 0.2675, 0.2579], ["Ta", "4a", 0.4982, 0, 0], ["O", "4b", 0, 0.1396, 0.25], ["O", "4b", 0, 0.4331, 0.25], ["O", "4b", 0, 0.8711, 0.25], ["O", "8c", 0.1803, 0.3717, 0.5423], ["O", "8c", 0.2046, 0.3772, 0.9755]], "relaxed_in": "r²SCAN", "starting_structure": "a measured one from the Crystallography Open Database"}, "values": {"formation_energy_with_its_atom_put_in_its_element_eV": 6.29, "the_same_with_no_atom_moved_eV": 6.63, "element_as": "O₂ molecules", "change_of_net_moment_muB": 0.0}, "ground_state": {"method": "r²SCAN", "program": "dft", "energy_above_hull_meV_per_atom": 0, "magnetic_order": "none"}, "notes_on_the_results": {"notes": ["Of the sites that DFT relaxed, the cheapest is O2.", "Relaxing moves the nearest atoms: 2 Ta by 0.13 Å inwards on average.", "The crystal's gap in r²SCAN is 4.09 eV, and the vacancy leaves 2.0 electrons in it, about 1.7 eV above the valence band, and 2.0 empty states in it, about 3.7 eV above the valence band. Further empty levels lie down to about 0.1 eV under the conduction band.", "A learned potential (PET-OMat) gave DFT its first guesses, and looked for other minima only at other sites. Also relaxed: O5, 0.13 eV higher (its largest move is O's 0.50 Å, its shortest new contact is O–Y at 2.35 Å and its highest filled level lies about 2.5 eV above the valence band); O4 from the undistorted crystal, 0.14 eV higher (its largest move is O's 0.44 Å, its shortest new contact is O–Y at 2.55 Å and its highest filled level lies about 2.7 eV above the valence band); O1, 0.71 eV higher (its largest move is Y's 0.14 Å and its highest filled level lies about 3.6 eV above the valence band). A further site was relaxed only with that potential, which can't rule out O3."]}, "run_times": {"this_property": ["The learned potential PET-OMat, relaxations of a supercell with a vacancy (87 atoms, 5 defect positions): 2.0 min on 16 vCPUs (Intel Xeon).", "r²SCAN relaxation in a fixed cell, 7 runs (9 k-points): from 2.9 min (88 atoms, 4 steps) to 35 min (87 atoms, 51 steps) on 16 vCPUs (AMD EPYC), summing to 91 min.", "r²SCAN single point, 19 runs (87 atoms): from 37 s (9 k-points) to 8.2 min (9 k-points, spin-polarised) on 16 vCPUs, summing to 58 min.", "r²SCAN single point, 2 runs (22 atoms): 8 s (36 k-points) and 11 s (64 k-points) on 4 vCPUs (AMD EPYC).", "Together these used 40 vCPU-hours.", "Its runs, timed or not, include those on the perfect crystal, but not any shared ones behind its element's energy."]}}